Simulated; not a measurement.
{"material": "amorphous Si₅₂Sr₃₅Al₁₃ oxide", "nominal_atomic_percent": {"Al": 5.03, "O": 61.32, "Si": 20.12, "Sr": 13.54}, "how_its_cells_were_made": "The learned potential PET-MAD-S 1.6 cooled 6 melts of about 100 atoms (starting temperature 3900 to 4400 K) at 87 to 96 K/ps, with its pressure corrected to DFT's, to 45% of their starting temperature, and then to 300 K in a few ps. VASP, in r²SCAN+rVV10 without spin, then relaxed each glass's atoms and volume at 0 K. Springs kept the hot anions from pairing. So fast a quench leaves more disorder than a real glass has, and the composition may really crystallise or unmix.", "cell": "Number 4 of 6. One cell's values scatter about the glass's.", "atoms_in_the_cell": {"Al": 4, "O": 60, "Si": 20, "Sr": 14}, "structure": {"method": "A learned potential's quench, last relaxed in r²SCAN+rVV10 by our DFT code.", "cubic_cell_side_angstrom": 11.19, "positions_angstrom": {"Al": [[1.36, 4.86, 0.93], [8.03, 0.74, 5.8], [8.03, 9.76, 9.7], [10.04, 5.91, 1.92]], "O": [[2.31, 8.9, 6.27], [9.04, 10.79, 1.86], [6.86, 9.91, 3.25], [3.57, 5.43, 8.49], [5.68, 3.97, 1.56], [1.4, 1.77, 2.61], [10.74, 3.46, 8.06], [6.81, 9.08, 8.56], [9.15, 2.01, 0.72], [7.49, 6.15, 10.6], [10.0, 2.9, 3.11], [3.24, 6.57, 5.65], [4.57, 10.81, 6.61], [5.75, 1.46, 2.43], [5.62, 1.96, 11.04], [7.3, 10.49, 6.28], [2.09, 3.8, 7.37], [4.5, 0.71, 9.02], [1.08, 9.7, 2.46], [10.42, 5.43, 3.57], [0.32, 3.39, 0.76], [1.15, 5.0, 9.47], [6.89, 2.11, 6.06], [3.49, 2.44, 1.29], [9.35, 9.19, 3.92], [8.02, 4.59, 4.25], [1.63, 9.71, 10.65], [3.63, 10.48, 2.07], [2.87, 5.28, 0.05], [8.16, 8.03, 6.46], [8.26, 3.98, 7.53], [8.82, 7.11, 1.71], [2.23, 0.01, 4.9], [8.68, 0.54, 4.23], [2.84, 8.11, 1.18], [2.15, 4.41, 2.49], [6.85, 2.21, 8.83], [8.32, 8.61, 10.95], [0.31, 6.26, 1.07], [8.91, 1.41, 7.24], [3.2, 8.47, 3.74], [5.35, 5.93, 4.26], [10.47, 11.15, 10.89], [3.94, 2.24, 7.01], [9.94, 5.93, 7.15], [0.16, 10.45, 6.32], [10.22, 3.76, 5.57], [9.23, 4.49, 1.25], [5.62, 7.0, 6.75], [2.49, 7.41, 9.75], [1.35, 2.22, 9.44], [1.02, 7.17, 4.66], [9.09, 9.84, 8.27], [4.59, 3.4, 9.08], [4.31, 9.17, 10.4], [6.31, 7.61, 1.37], [7.83, 0.02, 10.69], [4.66, 4.52, 6.39], [2.28, 0.07, 7.62], [3.53, 2.82, 3.98]], "Si": [[2.61, 2.81, 2.68], [3.83, 0.71, 7.49], [9.53, 4.17, 4.1], [2.58, 5.78, 9.71], [7.66, 7.31, 0.53], [2.41, 7.83, 5.02], [4.8, 6.05, 5.78], [1.07, 3.56, 8.66], [9.84, 4.37, 7.06], [7.82, 9.36, 7.27], [10.1, 3.14, 1.48], [5.13, 2.46, 1.37], [8.39, 10.35, 3.36], [2.84, 8.68, 10.78], [3.78, 3.86, 7.66], [9.12, 0.39, 0.44], [2.62, 9.28, 2.38], [5.32, 2.02, 9.45], [7.68, 2.46, 7.45], [1.77, 10.49, 6.23]], "Sr": [[10.48, 8.15, 5.92], [4.39, 8.73, 7.99], [0.08, 0.27, 3.84], [5.91, 3.48, 4.22], [4.4, 6.12, 1.88], [5.78, 10.16, 1.01], [7.43, 3.85, 11.04], [7.39, 7.45, 3.95], [10.87, 8.78, 0.76], [1.75, 0.84, 0.3], [10.93, 0.48, 8.45], [1.49, 4.75, 4.91], [4.52, 0.2, 4.21], [7.55, 6.41, 8.11]]}}, "density": {"method": "The volume that VASP's r²SCAN+rVV10 gave after the learned potential's quench.", "known_error": "It was 4% from the measured density (root mean square) in 45 oxide glasses and dense films.", "g_per_cm3": 3.39}, "thermal_conductivity": {"method": "Calculated by the harmonic theory of Allen and Feldman, in r²SCAN+rVV10 without spin, by our plane-wave PAW DFT code. That relaxed the cell's atoms again at its volume, to 0.003 eV/Å, and found its force constants by perturbation theory, at 500 eV and Γ. They were interpolated to 4×4×4 wavevectors, with the long-ranged forces of the Born charges. A mode's diffusivity sums its couplings to the others by the heat flux, and we gave that sum's delta function a Gaussian's standard deviation of 1.3 meV, which is four spacings of the lower half of the modes. The modes have Bose–Einstein statistics, and the structure is frozen at every temperature. Anharmonicity, the long free paths of sound waves, any electrons' heat and a film's interfaces are left out.", "known_error": "It usually reads low, and it failed its check on films. For about 55 bulk oxide glasses at room temperature, it gave a median 0.8 of the measured value, and 0.65 to 1.1 for eight in ten. About a quarter of those were measured as diffusivities, which we multiplied by our own heat capacities. For 19 oxide and nitride films the median was 0.8 too, but that range was 0.5 to 1.6, and it predicted the changes between one laboratory's films no better than assuming none. In–Zn and In–Ga–Zn oxides read 0.45 to 0.75, and no oxide of Hf or Zr could be checked. Other temperatures are nearly unchecked, and the cold values can be much lower still, as Si₃N₄'s was at 100 K.", "at_300_k_w_per_m_k": 0.631, "along_x_y_and_z_at_300_k_w_per_m_k": [0.544, 0.657, 0.69], "by_temperature_w_per_m_k": {"100 K": 0.373, "150 K": 0.475, "200 K": 0.543, "250 K": 0.593, "300 K": 0.631, "400 K": 0.684, "500 K": 0.717, "600 K": 0.739}}, "dielectric_response": {"method": "Perturbation theory in r²SCAN+rVV10 by our DFT code, on a shifted 2×2×2 mesh, with the ions' part from the harmonic modes at Γ. One soft mode can dominate that part in a cell.", "known_error": "These weren't themselves checked against measurements. In 356 oxide cells both constants were a median 2% above those of a method in VASP, whose static constant erred by about 25% against measured oxides. That one was 1.6 to 1.8 times too high for five of nine films with much La or Zr, and only 0.4 to 0.6 of the four highest measured constants, those of Nb₂O₅, SrTa₂O₆, LaLuO₃ and a bismuth borate.", "electronic_dielectric_constant": 2.61, "static_dielectric_constant": 8.1, "mean_born_charges_e": {"Al": 2.54, "O": -1.75, "Si": 3.02, "Sr": 2.44}}, "run_times": ["r²SCAN+rVV10 relaxation, perturbation theory with a field and Allen–Feldman sums in our DFT code (98 atoms): 435 s on 16 vCPUs (AMD EPYC)."]}